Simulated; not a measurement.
{"formula": "MgCdSe2", "space_group": "P3m1", "property": "point defect", "of": {"defect": "F on Se's site", "site": ["Se", "1b", "1/3", "2/3", 0.1111]}, "method": {"name": "r²SCAN+rVV10 supercell at one k-point, searched from several starting structures in PBEsol, corrected for its size, and set against HSE06's band edges", "program": "VASP 6.6.1, with our DFT code for the band edges and the permittivity, and pydefect 0.10.1 for the correction"}, "notes": ["Charges from +1 to −1 were calculated, in a supercell of 48 atoms whose images lie 11.0 Å apart. There, at one mean-value k-point, away from Γ, VASP relaxed 14 defect structures with PBEsol, and then, with r²SCAN+rVV10, the best at each charge that the defect held. A relaxation stops, often at its first step in the second functional, once it is predicted to gain under 4 meV more in the first or 8 meV in the second, and that gain is counted. One that runs out of steps may have up to 50 meV left. The size correction (after Kumagai and Oba) uses a static permittivity of 7.8 to 8.2 by axis. Of two sites it is on the one that is lowest at a charge of +1, by 0.35 eV in PBEsol. Its other charges were started only there, and on another site its levels may differ.", "F₂ is taken as no richer than at 1000 K and 1 bar, and all else is at 0 K.", "Only the nearest neighbours are listed, so longer bonds may be left out.", "The remaining notes are on the crystal's structure and ground state.", "The gap in r²SCAN+rVV10 is typically 20 to 30% too narrow, by our tests."], "caution": "Some of these results are doubtful; see the notes after them.", "structure": {"cell": {"a": 4.262, "c": 6.922}, "sites": [["Mg", "1a", 0, 0, 0], ["Cd", "1b", "1/3", "2/3", 0.4932], ["Se", "1a", 0, 0, 0.6285], ["Se", "1b", "1/3", "2/3", 0.1111]], "relaxed_in": "r²SCAN+rVV10", "starting_structure": "a calculated one from the Open Quantum Materials Database"}, "values": {"host_band_gap_eV": 2.36, "stable_charges": [1, -1], "further_charges_may_be_stable": true, "transition_levels": [{"charges": "+1/-1", "above_valence_band_eV": 1.99, "below_conduction_band_eV": 0.37}], "formation_energy_with_fermi_level_at_valence_band_top_eV": {"+1": 0.26, "-1": 4.24}, "formation_energy_with_fermi_level_in_mid_gap_eV": 1.44, "growth_for_these_energies": {"favours_the_defect": "most", "chemical_potentials_from_elements_at_0_K_eV": {"F": -5.06, "Se": -1.45}, "in_equilibrium_with": ["the phases into which the crystal would decompose, in its place", "elemental Cd", "solid CdSe from the Materials Project", "solid MgSe from the Materials Project", "solid MgF₂ from the Materials Project"]}}, "ground_state": {"method": "r²SCAN+rVV10", "program": "our DFT code", "energy_above_hull_meV_per_atom": 13, "magnetic_order": "none"}, "notes_on_the_results": {"notes": ["Aligned by the mean electrostatic potential, HSE06's valence-band top lies 0.30 eV below r²SCAN+rVV10's, and its conduction-band bottom 0.18 eV above r²SCAN+rVV10's, whose gap is 1.89 eV with the supercell's settings. Unless it is said below, a deep level stays put while those edges move, so its depth changes by that edge's shift.", "The level (+1/−1) takes more than one electron at once, but there the charge 0 lies 0.03 eV higher with its electron self-trapped (and its self-interaction taken out), so near that a negative U isn't shown.", "At a charge of +1, it has 2 Mg at 1.92 Å, where Se had 3 Mg at 2.58 Å and 1 Cd at 2.64 Å (of which 1 Mg is now 3.83 Å away and 1 Cd is now 4.01 Å away), and lies 0.8 Å off the site, and one Cd atom has moved 0.9 Å away from the defect's site. At a charge of −1, it has 2 Mg at 1.89 to 1.92 Å, where Se had 3 Mg at 2.58 Å and 1 Cd at 2.64 Å (of which 1 Mg is now 3.68 Å away and 1 Cd is now 3.11 Å away), and lies 1.6 Å off the site, and one Cd atom has moved 1.0 Å towards the defect's site.", "These energies put the crystal 13 meV per atom above its competing phases of other formulas, which is within the functional's error, so it is taken as level with them, which narrows the chemical potentials' range or fixes them.", "The following capture's numbers are only for information, and aren't settled, since one of its two states is never stable. At a charge of 0 the defect can capture a hole from the valence-band top, which frees 2.02 eV. The atoms then move, by 13.6 amu^½ Å in mass-weighted distance, and give 1.11 eV to phonons, so the emission peaks at 0.91 eV. Of that relaxation, 0.16 eV is the correction for the cell's size, mostly for the ions' polarisation beyond it. The motion and its forces are only those within the cell. By the forces that set off that motion, the phonons' mean energy is 18 meV, and so the Huang–Rhys factor is 60. That makes the band 0.34 eV wide at half its height in the cold, and 0.58 eV at 300 K. The two states' parabolas cross 0.19 eV up, which is the classical barrier to capture without light. Any error in HSE06's gap passes into these energies. This capture is at the level (+1/0), 2.02 eV above the valence-band top and 0.34 eV below the conduction-band bottom. That isn't among the levels above, since the state at a charge of 0 misses being stable by 0.03 eV where it comes nearest. In that state the electron traps itself. 40% of its orbital is on one Cd, with 32% in all on three Se nearby. The Cd's 3 bonds to Se, of 2.57 Å, lengthen by between 0.12 and 0.17 Å. The Cd moves 1.17 Å relative to those neighbours.", "With the Fermi level at the valence-band top, the formation energy is 2.28 eV at a charge of 0. By these runs that charge is never stable."], "on_the_method": {"known_error": "Twenty donors' levels were 0.15 eV from measured ones on average, but the seven deeper than 0.1 eV were 0.4 off and the worst 1.4; formation energies were 0.5 eV off for Schottky and Frenkel pairs, nearly all in halides, and a like calculation of neutral oxygen vacancies was 0.8 eV off."}}, "run_times": {"this_property": ["Our DFT code, r²SCAN single point, 2 runs (4 atoms): 7 s (108 k-points) and 9 s (450 k-points) on 4 vCPUs (AMD EPYC).", "Our DFT code, r²SCAN single point with band energies, 2 runs (4 atoms, 108 k-points): 6 s (bands at 3 k-points) and 8 s (bands at 69 k-points) on 4 vCPUs (AMD EPYC).", "Our DFT code, HSE06 single point (4 atoms, 108 k-points): 12 s on 16 vCPUs (Intel Xeon).", "Our DFT code, r²SCAN single point with band energies (4 atoms, 240 k-points, bands at 4 k-points): 10 s on 4 vCPUs (Intel Xeon).", "Our DFT code, r²SCAN DFPT Γ-point phonons, permittivity and Born charges with their ground state (4 atoms, 196 k-points, further k-points of its own for the field's response): 58 s on 4 vCPUs (Intel Xeon).", "pydefect, finite-size charge corrections, 15 runs: 1 to 2 s each on 4 vCPUs (AMD EPYC), summing to 29 s.", "Its runs, timed or not, include those on the perfect crystal, and any on an element, but not those behind its hull of competing phases."]}}